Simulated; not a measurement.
{"formula": "Cs2U2O5F2", "space_group": "C2/m", "property": "refractive index and optical absorption", "method": {"name": "r²SCAN+U by independent particles, moved to HSE06's gap, without excitons, local fields, phonons or spin–orbit coupling", "program": "dft", "known_error": "We have no test on magnets, and in our tests on 54 other crystals with direct gaps over 1.2 eV, it missed the refractive index measured below the gap by 3% on average."}, "notes": ["In a magnet one shift for all transitions is crude, and those within an ion's own shell, which colour many such crystals, are missing. With uranium, spin–orbit coupling could lower the edge by anything from almost nothing to about 1.2 eV, and no value from this spectrum is corrected for that. If p, d or f levels of uranium form a band edge, spin–orbit coupling mixes them, which can brighten a weak or forbidden transition, though not one that parity forbids, and can shrink the spread between polarisations. r²SCAN+U misplaces the f levels of uranium, so the transitions from or to them are unreliable.", "Spin–orbit coupling, which is left out, splits a partly filled f shell, and may change the gap and this spectrum markedly.", "The onsets share the error of HSE06's gap. We have no test on such magnets, and in our tests on four magnetic dioxides of actinides HSE06 missed the measured gap by 0.3 eV on average.", "Coordinates of k are in the reciprocal axes of the conventional cell.", "The remaining notes are on the crystal's structure and ground state.", "The ground state's moments on uranium are the spins alone, without the orbital moments that spin–orbit coupling brings. The real moments on uranium, and their order, may be quite different, or they may vanish.", "In our tests on UO₂, CeO₂ and CeF₃, the gap in r²SCAN+U was about 1 to 3 eV too narrow (against the measured gaps in Chen and Kaltsoyannis, J. Phys. Chem. C 126, 11426, 2022; Lukens et al., Chemical Science, 2023; and Itoh et al., Journal of Luminescence, 2009).", "With spin–orbit coupling a gap in r²SCAN+U is usually too narrow, so it needn't be nearer the real one than the gap without.", "r²SCAN+U can choose the wrong magnetic order, or give one to a crystal that really has none."], "caution": "Some of these results are doubtful; see the notes after them.", "values": {"refractive_index_at_long_wavelengths": 1.79, "electronic_permittivity": 3.2, "refractive_index_at_589_nm": 1.82, "refractive_index_at_589_nm_by_polarisation": {"along b": 1.79, "nearly perpendicular to the ab plane": 1.82, "at 6° from a": 1.86}, "birefringence_at_long_wavelengths": 0.067, "birefringence_at_589_nm": 0.074, "abbe_number": 32, "onset_of_direct_absorption_at_1_per_μm_eV": 3.87, "onset_above_band_gap_eV": 0.65, "onset_of_direct_absorption_at_10_per_μm_eV": 5.07, "direct_absorption_at_589_nm_per_μm": 0, "efficiency_of_an_ideal_solar_cell_0.5_μm_thick_by_direct_absorption_percent": 0.6}, "structure": {"cell": {"a": 14.408, "b": 4.343, "c": 7.826, "beta": 112.85}, "sites": [["Cs", "4i", 0.3951, 0, 0.5835], ["U", "4i", 0.1502, 0, 0.0051], ["O", "2a", 0, 0, 0], ["O", "4i", 0.2026, 0, 0.2686], ["O", "4i", 0.3118, 0, 0.0068], ["F", "4i", 0.0823, 0, 0.7034]], "relaxed_in": "r²SCAN+U (U = 1 eV on uranium)", "starting_structure": "a calculated one, made by putting other elements into a structure from the Materials Project or the Crystallography Open Database and relaxing it with the learned potential PET-OMat"}, "ground_state": {"method": "r²SCAN+U", "program": "dft", "energy_above_hull_meV_per_atom": 37, "magnetic_order": "antiferromagnetic"}, "notes_on_the_results": {"notes": ["Every transition is moved up by 1.33 eV, which makes the least direct gap 3.31 eV, as in HSE06. The band gap in HSE06 is 3.21 eV, and without phonons nothing is absorbed between the two.", "The transition across r²SCAN+U's least direct gap, at the zone-boundary point k = (0, 0, 0.5), is forbidden or nearly so: its Kane energy 2|p|²/m is under 0.01 eV. No transition at that point up to 3.0 eV higher has a mean Kane energy of 1 eV.", "Direct absorption that is under 1 per μm, but can still matter in a thick piece, begins at the least direct gap of 3.31 eV.", "Some polarisation reaches 1 per μm at 3.43 eV, but from 3.52 to 3.81 eV none does, and only at 4.50 eV do they all. The first polarisation lies along b and the last perpendicular to the ab plane, 90° apart. In between, the strongest absorption falls back to 0.17 per μm, at 3.71 eV.", "Up to 10 eV, the mean ε₂, smoothed by 0.1 eV, has a peak of 2.9 at 6.8 eV.", "A weaker band lies below the main absorption, and the onset at 1 per μm may be either's."]}, "run_times": {"this_property": ["HSE06 single point with band energies, 2 runs (11 atoms, 36 k-points, bands at 3 k-points, spin-polarised): 2.8 to 6.0 min each on 16 vCPUs (Intel Xeon).", "PBEsol+U single point, 2 runs (11 atoms, 16 k-points, spin-polarised): 40 to 50 s each on 4 vCPUs (Intel Xeon).", "PBEsol+U search for the lowest filling of the orbitals (11 atoms, 16 k-points, spin-polarised, light settings): 27 s on 4 vCPUs (Intel Xeon).", "r²SCAN+U single point with independent-particle optics, 2 runs (11 atoms, 200 k-points, spin-polarised): 96 s (1 k-point for the optics, 43 empty bands) and 15 min (68 empty bands, k·p interpolation between the k-points) on 16 vCPUs (Intel Xeon).", "Together these used 6.9 vCPU-hours."]}}